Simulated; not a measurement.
{"case": "Zr in place of Ni at the interface of NiSi(101) on Si(111)", "method": "The results below are calculated by density functional theory, and not measured. Each follows the name of its functional. The learned potential PET-MAD relaxed 203 starting structures. From its lowest and undistorted sites, r²SCAN in our DFT code (PAW, 500 eV, Gaussian smearing of 0.1 eV) relaxed 22 to 0.02 eV/Å on a shifted 3×3 k-mesh, and gave the listed sites' values on 6×6. The slab has a dipole correction. Its two ends are held, at the distance that PET-MAD's relaxation or else the clean cell gave, unless r²SCAN's stress across it was over 0.3 GPa and so reset that. HSE06, also in our DFT code, ran on the whole cell at r²SCAN's structures. Its value is its difference from r²SCAN on 4×4, added to r²SCAN's. Taking that on 3×3 instead moves the energies and shifts that are given by up to 0.02 eV. For 3 of HSE06's sites our DFT code warned that a state with a gap or unpaired electrons might lie lower, which wasn't pursued. Band edges are the bulk crystal's in the same functional, placed in the cell by the potential at its atoms. For the lower density, each region's lowest site, and any undistorted rival of a distorted one, were relaxed again by r²SCAN in a wider cell, with spin where they had it and values on 3×3. So were other listed sites of the main sites' sort, lowest first, for as long as the small cell put one over 0.1 eV under the wider cell's lowest so far, but for any that our test marks as bonding across the cell. The meshes leave a change of under about 0.03 eV between the densities unresolved. A site has spin only where a moment is given. Nothing has spin–orbit coupling.", "check_against_measurements": "This method failed its check against measurements: r²SCAN missed 14 segregation and partition energies at silicides and germanides by 0.46 eV (root mean square), against 0.28 eV for guessing zero, though nearly all of those rest on one study each and about half weren't at equilibrium. Its shifts at the lowest site missed 22 measured changes in the effective barrier, mostly at unknown densities of dopant, by 0.26 eV, against 0.29 eV for guessing no change, and had the right sign for only 11 of the 15 that were 0.1 eV or more. No measurement tested the segregation energy from the semiconductor's interior, which site is lowest, the barriers themselves, or any value in HSE06 or at the lower density.", "numerical_checks": "In 24 cases at contacts, r²SCAN single points in VASP came within 0.08 eV of our DFT code's for one segregation energy each and any shift, and a finer k-mesh moved those by up to 0.04 eV. A longer search found no lower site for that energy but for a form of Se in Si that only a dense sheet can take. A slab thinner by a fifth moved four dopants' energies at one contact by up to 0.07 eV from the semiconductor's interior and 0.13 eV from the metal's.", "limits": "This is one ordered interface at 0 K, with one dopant atom in each cell. It has no steps, dislocations, vacancies, clusters or second phases, which can dominate a real sample, and nothing tests whether so much of the dopant would dissolve.", "interface": "Calculated figures here are r²SCAN's, unless another method is named. NiSi (MnP type, space group Pnma, with a = 5.11, b = 3.35 and c = 5.57 Å before straining) is laid with its (101) face on Si(111), and its [1 0 −1] direction along the semiconductor's [1 0 −1]. The semiconductor has r²SCAN's own lattice, and the contact is strained to fit it, by +1.9% along that direction and −0.4% across it. That leaves it under a mean tension of 2.4 GPa, which a relaxed film lacks. That stress lowers a dopant's energy inside the contact by about 0.08 eV for each 5 Å³ that it adds, and does the opposite for one that shrinks the crystal. This orientation was picked because it fits a small cell, and needn't be the one in which a real film grows. The Si ends in a plane of 4 Si. The next plane has 4 Si, and the one over it 4 Ni and 2 Si. At the interface, 3 Si lie off the contact's own sites, and are counted with it. The bonds from the semiconductor to the contact, up to 1.2 times the sum of the covalent radii, are 4 Si–Si of 2.31 to 2.40 Å. The slab has 29 Å of the semiconductor under 15 Å of the contact. The contact's far face is held on the strained crystal's sites, and is bare. Hydrogen closes every bond of the semiconductor's far face. The learned potential PET-MAD searched over where each crystal ends and how the two lie, with single atoms of Ni and Si added or removed, and r²SCAN relaxed 10 of its lowest structures. The lowest of those was taken. Short anneals with that potential then found no lower arrangement of the same atoms. The search may have missed a lower structure, and kept only abrupt ones, so any mixing or further reaction of the two crystals is left out. The structure wasn't compared with a measured one.", "definitions": "The segregation energy is that of the cell with Zr on the lowest site found at the interface, less that with it on the lowest found in one side's interior, both in place of Ni. It is negative where the dopant prefers the interface, which reaches from about 3.1 Å under the boundary to 3.5 Å over it. The boundary is the height at which Si, below, meets NiSi. The energies in sites count from that lowest site at the interface. Every cell is neutral and has one dopant, so in an interior too the dopants form a sheet. Its carriers can pass to the other side, 1 to 2 nm away, so that reference isn't a bulk crystal's at a set Fermi level. The shift is the doped cell's barrier for electrons less the clean cell's, from the electrostatic potential at the deep atoms of each side, so that it includes any band bending in the first 1 to 2 nm. The barrier for holes changes by as much the other way. A barrier lies between the Fermi level and a band edge of bulk Si, and is negative where the Fermi level is in that band. Zr was also tried in place of Si or as an interstitial, with DFT only where the potential put that near the lowest. Sites that replace different atoms are compared at the chemical potentials that the crystals Si and NiSi set.", "warnings": ["Some of these results are doubtful; see the notes after them."], "dopant_density_in_1e14_per_cm2": 1.95, "segregation_energy_eV": {"from the interior of NiSi": {"r2SCAN": -2.29, "HSE06": -2.39}}, "electron_barrier_shift_eV": {"r2SCAN": 0.09, "HSE06": 0.09}, "lowest_site_at_the_interface": {"relaxed_in": "r2SCAN", "place": "the second atomic layer of NiSi", "sort": "in place of Ni", "height_over_the_boundary_A": 1.8, "neighbours": "8 Si at 2.61 to 2.91 Å and 2 Ni at 3.18 to 3.39 Å", "replaces_atom": 87, "moved_off_that_site_A": 0.9, "largest_move_of_another_atom_A": 1.3}, "barriers_eV": {"r2SCAN": {"clean": {"for electrons": 0.39, "for holes": 0.39}, "doped": {"for electrons": 0.48, "for holes": 0.3}}, "HSE06": {"clean": {"for electrons": 0.52, "for holes": 0.64}, "doped": {"for electrons": 0.61, "for holes": 0.55}}}, "at_a_lower_density_in_r2SCAN": {"dopant_density_in_1e14_per_cm2": 0.97, "segregation_energy_eV": {"from the interior of NiSi": -2.75}, "electron_barrier_shift_eV": 0.06, "neighbours_at_the_interface": "8 Si at 2.63 to 2.97 Å and 3 Ni at 3.17 to 3.28 Å"}, "over_all_sorts_of_site_in_r2SCAN": {"lowest_sort": {"at the interface": "in place of Ni", "inside Si": "as an interstitial", "inside NiSi": "in place of Si"}, "segregation_energy_eV": {"from the interior of Si": -3.15, "from the interior of NiSi": -1.52}, "electron_barrier_shift_eV": 0.09}, "sites": [{"relaxed_in": "r2SCAN", "place": "the interior of Si", "sort": "in place of Si", "height_over_the_boundary_A": -14.8, "neighbours": "6 Si at 2.55 to 3.08 Å", "replaces_atom": 36, "moved_off_that_site_A": 0.9, "counts_as_the_interface": false, "energy_eV": {"r2SCAN": 3.19}, "raises_the_upper_ends_levels_against_the_lowers_by_eV": {"r2SCAN": 0.21}}, {"relaxed_in": "r2SCAN", "place": "the interior of Si", "sort": "as an interstitial", "height_over_the_boundary_A": -13.0, "neighbours": "10 Si at 2.52 to 2.81 Å", "moment_muB": {"r2SCAN": 0.6}, "counts_as_the_interface": false, "energy_eV": {"r2SCAN": 3.15}, "raises_the_upper_ends_levels_against_the_lowers_by_eV": {"r2SCAN": 0.24}}, {"relaxed_in": "r2SCAN", "place": "the second atomic layer of NiSi", "sort": "in place of Ni", "height_over_the_boundary_A": 1.8, "neighbours": "8 Si at 2.61 to 2.91 Å and 2 Ni at 3.18 to 3.39 Å", "replaces_atom": 87, "moved_off_that_site_A": 0.9, "largest_move_of_another_atom_A": 1.3, "counts_as_the_interface": true, "energy_eV": {"r2SCAN": 0.0, "HSE06": 0.0}, "electron_barrier_shift_eV": {"r2SCAN": 0.09, "HSE06": 0.09}}, {"relaxed_in": "r2SCAN", "place": "the second atomic layer of NiSi", "sort": "in place of Ni", "height_over_the_boundary_A": 1.8, "neighbours": "8 Si at 2.60 to 3.03 Å and 2 Ni at 3.25 to 3.27 Å", "replaces_atom": 100, "moved_off_that_site_A": 0.8, "counts_as_the_interface": true, "energy_eV": {"r2SCAN": 0.07}, "electron_barrier_shift_eV": {"r2SCAN": -0.01}}, {"relaxed_in": "r2SCAN", "place": "the second atomic layer of NiSi", "sort": "in place of Ni", "height_over_the_boundary_A": 1.8, "neighbours": "8 Si at 2.61 to 2.96 Å and 2 Ni at 3.23 to 3.30 Å", "replaces_atom": 100, "moved_off_that_site_A": 0.8, "counts_as_the_interface": true, "energy_eV": {"r2SCAN": 0.05, "HSE06": 0.13}, "electron_barrier_shift_eV": {"r2SCAN": 0.04, "HSE06": 0.08}}, {"relaxed_in": "r2SCAN", "place": "the second atomic layer of NiSi", "sort": "in place of Ni", "height_over_the_boundary_A": 1.8, "neighbours": "8 Si at 2.66 to 3.13 Å and 2 Ni at 3.16 to 3.25 Å", "replaces_atom": 101, "moved_off_that_site_A": 0.6, "largest_move_of_another_atom_A": 1.0, "counts_as_the_interface": true, "energy_eV": {"r2SCAN": 0.42}, "electron_barrier_shift_eV": {"r2SCAN": 0.06}}, {"relaxed_in": "r2SCAN", "place": "the interior of NiSi", "sort": "in place of Ni", "height_over_the_boundary_A": 8.4, "neighbours": "6 Si at 2.58 to 2.66 Å and 8 Ni at 2.66 to 3.35 Å", "replaces_atom": 135, "largest_move_of_another_atom_A": 0.7, "counts_as_the_interface": false, "energy_eV": {"r2SCAN": 2.29, "HSE06": 2.39}}, {"relaxed_in": "r2SCAN", "place": "the interior of NiSi", "sort": "in place of Si", "height_over_the_boundary_A": 8.6, "neighbours": "7 Ni at 2.49 to 3.08 Å and 6 Si at 2.85 to 3.02 Å", "replaces_atom": 117, "counts_as_the_interface": false, "energy_eV": {"r2SCAN": 1.7}}, {"relaxed_in": "r2SCAN", "place": "the interior of NiSi", "sort": "in place of Ni", "height_over_the_boundary_A": 8.9, "neighbours": "7 Si at 2.52 to 3.31 Å and 6 Ni at 2.64 to 3.35 Å", "replaces_atom": 116, "counts_as_the_interface": false, "energy_eV": {"r2SCAN": 2.37}}, {"relaxed_in": "r2SCAN", "place": "the interior of NiSi", "sort": "in place of Si", "height_over_the_boundary_A": 9.9, "neighbours": "7 Ni at 2.49 to 3.07 Å and 6 Si at 2.86 to 3.03 Å", "replaces_atom": 124, "counts_as_the_interface": false, "energy_eV": {"r2SCAN": 1.52}}], "change_in_an_electrons_potential_energy": {"about": "In r²SCAN, with the dopant on that lowest site: the median over the other atoms in slices of 4 Å, against the deep atoms of Si.", "height_over_the_boundary_A": [-30, -27, -23, -18, -14, -10, -6, -2, 2, 6, 10, 14, 16], "eV": [0.0, 0.0, 0.0, 0.0, 0.0, 0.0, 0.0, -0.01, -0.07, -0.11, -0.09, -0.08, -0.07]}, "structures": {"about": "Cartesian positions in Å, both relaxed in r²SCAN. The doped one has the lowest site at the interface, and began from PET-MAD's relaxed structure. Atoms count from 1.", "cell": [[0.0, 6.6678, 0.0], [-7.6993, 0.0, 0.0], [0.0, 0.0, 60.8106]], "boundary_z": 38.18, "held_atoms": [1, 2, 8, 9, 15, 16, 22, 23, 29, 30, 31, 32, 126, 127, 128, 129, 130, 131, 132, 133, 145, 146, 147, 148, 149, 150, 151, 152], "clean": ["Si -5.764 3.333 7.995", "Si -3.839 4.444 8.755", "Si -3.841 4.445 11.110", "Si -1.916 5.556 11.897", "Si -1.918 5.556 14.254", "Si -7.692 6.667 15.041", "Si -7.694 6.668 17.399", "Si -7.689 6.666 7.995", "Si -5.764 1.110 8.755", "Si -5.766 1.111 11.110", "Si -3.841 2.222 11.897", "Si -3.843 2.222 14.254", "Si -1.918 3.333 15.040", "Si -1.919 3.334 17.398", "Si -1.914 3.333 7.995", "Si -7.689 4.444 8.755", "Si -7.691 4.445 11.110", "Si -5.766 5.556 11.897", "Si -5.767 5.556 14.254", "Si -3.843 6.667 15.041", "Si -3.844 6.668 17.399", "Si -3.839 6.666 7.995", "Si -1.914 1.110 8.755", "Si -1.916 1.111 11.110", "Si -7.691 2.222 11.897", "Si -7.692 2.222 14.254", "Si -5.768 3.333 15.040", "Si -5.769 3.334 17.398", "H -5.764 3.333 6.500", "H -7.689 6.666 6.500", "H -1.914 3.333 6.500", "H -3.839 6.666 6.500", "Si -5.769 1.111 18.185", "Si -5.771 1.112 20.543", "Si -3.846 2.223 21.330", "Si -3.848 2.224 23.688", "Si -1.924 3.335 24.477", "Si -1.927 3.335 26.836", "Si -7.701 4.447 27.620", "Si -7.705 4.447 29.979", "Si -5.787 5.563 30.772", "Si -7.694 4.445 18.184", "Si -7.695 4.445 20.542", "Si -5.770 5.556 21.327", "Si -5.771 5.556 23.684", "Si -3.848 6.668 24.470", "Si -3.850 6.668 26.827", "Si -1.921 1.106 27.607", "Si -1.919 1.102 29.961", "Si -7.706 2.220 30.753", "Si -1.919 1.111 18.186", "Si -1.921 1.112 20.544", "Si -7.696 2.223 21.331", "Si -7.697 2.224 23.690", "Si -5.772 3.335 24.477", "Si -5.774 3.337 26.837", "Si -3.850 4.451 27.625", "Si -3.853 4.455 29.987", "Si -1.925 5.557 30.784", "Si -3.844 4.445 18.184", "Si -3.845 4.445 20.541", "Si -1.921 5.556 21.329", "Si -1.922 5.557 23.686", "Si -7.695 6.667 24.469", "Si -7.695 6.666 26.825", "Si -5.773 1.112 27.617", "Si -5.773 1.114 29.975", "Si -3.835 2.222 30.738", "Si -5.798 5.563 33.134", "Si -3.870 0.010 33.894", "Si -3.900 0.019 36.244", "Si -2.466 1.166 39.442", "Si -7.708 2.221 33.108", "Si -5.756 3.308 33.832", "Si -5.720 3.309 36.163", "Si -3.847 4.466 37.010", "Si -4.459 4.518 39.267", "Si -1.931 5.559 33.153", "Si -0.018 0.022 33.955", "Si -0.022 0.046 36.338", "Si -5.736 1.171 39.537", "Si -3.822 2.220 33.085", "Si -1.918 3.331 33.937", "Si -1.917 3.329 36.315", "Si -7.625 4.435 36.931", "Si -6.796 4.504 39.088", "Ni -0.251 4.511 40.892", "Ni -4.119 6.390 40.586", "Ni -2.935 6.154 42.953", "Ni -6.649 4.504 42.990", "Si -1.287 4.507 42.937", "Si -6.411 6.209 41.332", "Si -1.841 6.068 40.905", "Si -4.433 4.504 42.044", "Ni -4.482 4.506 44.382", "Ni -0.663 6.203 44.421", "Si -2.921 6.168 45.222", "Si -6.087 6.167 44.586", "Si -0.969 4.506 45.960", "Ni -0.275 1.161 40.704", "Ni -4.120 2.625 40.572", "Ni -2.932 2.857 42.950", "Ni -6.735 1.175 43.041", "Si -1.319 1.171 42.796", "Si -6.422 2.802 41.316", "Si -1.830 2.938 40.898", "Si -4.513 1.179 42.290", "Ni -4.459 1.173 44.488", "Ni -0.663 2.810 44.419", "Si -2.919 2.846 45.221", "Si -6.087 2.845 44.589", "Si -0.984 1.173 45.986", "Si -5.783 1.142 37.133", "Si -2.011 1.109 37.122", "Ni -7.106 6.168 46.731", "Ni -3.223 4.506 46.779", "Si -5.490 4.506 46.557", "Ni -0.964 4.506 48.223", "Ni -4.854 6.166 48.154", "Ni -3.620 6.172 50.486", "Ni -7.413 4.506 50.539", "Si -1.994 4.506 50.356", "Si -7.100 6.171 48.990", "Si -2.577 6.169 48.375", "Si -5.177 4.506 49.728", "Ni -5.131 4.506 51.980", "Ni -1.325 6.173 51.924", "Ni -0.077 6.173 54.255", "Ni -3.883 4.506 54.311", "Si -6.162 4.506 54.104", "Si -3.571 6.173 52.748", "Si -6.744 6.173 52.130", "Si -1.636 4.506 53.486", "Ni -7.107 2.845 46.732", "Ni -3.230 1.173 46.799", "Si -5.508 1.172 46.588", "Ni -0.968 1.173 48.227", "Ni -4.854 2.846 48.154", "Ni -3.620 2.840 50.486", "Ni -7.413 1.172 50.532", "Si -1.996 1.172 50.365", "Si -7.100 2.842 48.990", "Si -2.577 2.843 48.376", "Si -5.171 1.172 49.724", "Ni -5.131 1.172 51.980", "Ni -1.325 2.839 51.924", "Ni -0.077 2.839 54.255", "Ni -3.883 1.172 54.311", "Si -6.162 1.172 54.104", "Si -3.571 2.839 52.748", "Si -6.744 2.839 52.130", "Si -1.636 1.172 53.486"], "doped": ["Si -5.764 3.333 8.099", "Si -3.839 4.444 8.858", "Si -3.864 4.437 11.213", "Si -1.942 5.547 12.000", "Si -1.962 5.541 14.356", "Si -7.739 6.651 15.142", "Si -7.759 6.645 17.500", "Si -7.689 6.666 8.099", "Si -5.764 1.110 8.858", "Si -5.789 1.103 11.213", "Si -3.867 2.213 11.999", "Si -3.886 2.207 14.356", "Si -1.964 3.317 15.142", "Si -1.984 3.311 17.499", "Si -1.914 3.333 8.099", "Si -7.689 4.444 8.858", "Si -7.714 4.437 11.213", "Si -5.791 5.547 12.000", "Si -5.811 5.541 14.356", "Si -3.889 6.651 15.143", "Si -3.909 6.645 17.500", "Si -3.839 6.666 8.099", "Si -1.914 1.110 8.858", "Si -1.939 1.103 11.213", "Si -7.716 2.213 11.999", "Si -7.736 2.207 14.356", "Si -5.814 3.317 15.142", "Si -5.834 3.311 17.499", "H -5.764 3.333 6.604", "H -7.689 6.666 6.604", "H -1.914 3.333 6.604", "H -3.839 6.666 6.604", "Si -5.837 1.087 18.286", "Si -5.858 1.082 20.644", "Si -3.935 2.192 21.429", "Si -3.956 2.186 23.787", "Si -2.035 3.297 24.574", "Si -2.056 3.291 26.932", "Si -7.832 4.398 27.716", "Si -7.853 4.389 30.073", "Si -5.943 5.506 30.868", "Si -7.762 4.421 18.285", "Si -7.782 4.415 20.643", "Si -5.860 5.525 21.429", "Si -5.879 5.519 23.786", "Si -3.957 6.630 24.572", "Si -3.977 6.624 26.929", "Si -2.053 1.066 27.714", "Si -2.071 1.061 30.070", "Si -7.847 2.165 30.866", "Si -1.987 1.088 18.286", "Si -2.007 1.082 20.644", "Si -7.785 2.192 21.431", "Si -7.805 2.186 23.789", "Si -5.882 3.296 24.575", "Si -5.902 3.291 26.933", "Si -3.982 4.405 27.725", "Si -4.003 4.403 30.086", "Si -2.071 5.510 30.866", "Si -3.912 4.421 18.285", "Si -3.932 4.415 20.642", "Si -2.011 5.525 21.428", "Si -2.031 5.519 23.785", "Si -7.808 6.628 24.570", "Si -7.828 6.621 26.926", "Si -5.907 1.063 27.710", "Si -5.928 1.056 30.065", "Si -4.005 2.169 30.838", "Si -5.977 5.496 33.230", "Si -4.039 -0.067 33.957", "Si -4.071 -0.039 36.297", "Si -2.869 1.175 39.375", "Si -7.861 2.157 33.230", "Si -5.932 3.270 34.008", "Si -5.976 3.296 36.369", "Si -4.015 4.439 37.163", "Si -2.871 4.537 39.376", "Si -2.087 5.504 33.226", "Si -0.184 -0.047 34.081", "Si -0.211 -0.066 36.479", "Si -5.594 1.161 39.533", "Si -4.025 2.160 33.186", "Si -2.105 3.266 33.965", "Si -2.102 3.300 36.304", "Si -7.907 4.351 37.231", "Si -5.225 4.537 39.480", "Zr -0.173 4.529 39.978", "Ni -4.111 6.266 40.594", "Ni -2.892 6.194 42.964", "Ni -6.673 4.511 42.924", "Si -1.265 4.514 42.679", "Si -6.324 6.256 41.382", "Si -1.842 6.300 40.932", "Si -4.417 4.514 42.158", "Ni -4.457 4.516 44.407", "Ni -0.640 6.143 44.385", "Si -2.889 6.169 45.222", "Si -6.067 6.162 44.585", "Si -0.964 4.513 45.976", "Ni -0.144 1.186 40.663", "Ni -4.114 2.776 40.563", "Ni -2.894 2.844 42.957", "Ni -6.671 1.192 43.076", "Si -1.237 1.187 42.860", "Si -6.323 2.787 41.354", "Si -1.845 2.750 40.914", "Si -4.487 1.193 42.252", "Ni -4.439 1.183 44.478", "Ni -0.640 2.886 44.386", "Si -2.889 2.862 45.220", "Si -6.065 2.873 44.593", "Si -0.942 1.179 45.940", "Si -5.951 1.076 37.183", "Si -2.193 1.089 37.123", "Ni -7.092 6.178 46.720", "Ni -3.205 4.513 46.793", "Si -5.475 4.512 46.571", "Ni -0.951 4.510 48.225", "Ni -4.838 6.179 48.152", "Ni -3.610 6.175 50.482", "Ni -7.405 4.509 50.528", "Si -1.987 4.508 50.358", "Si -7.089 6.179 48.982", "Si -2.561 6.182 48.373", "Si -5.166 4.509 49.726", "Ni -5.131 4.506 51.980", "Ni -1.325 6.173 51.924", "Ni -0.077 6.173 54.255", "Ni -3.883 4.506 54.311", "Si -6.162 4.506 54.104", "Si -3.571 6.173 52.748", "Si -6.744 6.173 52.130", "Si -1.636 4.506 53.486", "Ni -7.093 2.846 46.722", "Ni -3.203 1.180 46.772", "Si -5.484 1.179 46.582", "Ni -0.952 1.177 48.204", "Ni -4.837 2.843 48.153", "Ni -3.610 2.842 50.482", "Ni -7.403 1.174 50.532", "Si -1.984 1.174 50.355", "Si -7.089 2.840 48.983", "Si -2.562 2.840 48.373", "Si -5.162 1.176 49.726", "Ni -5.131 1.172 51.980", "Ni -1.325 2.839 51.924", "Ni -0.077 2.839 54.255", "Ni -3.883 1.172 54.311", "Si -6.162 1.172 54.104", "Si -3.571 2.839 52.748", "Si -6.744 2.839 52.130", "Si -1.636 1.172 53.486"]}, "notes_on_the_results": {"warnings": ["At the interface, the listed site with Zr in place of Ni and an r²SCAN energy of +0.05 eV is lower in energy than the main one in the wider cell, and the lower density's values take it. In r²SCAN the main site lies 0.9 eV higher there than in the small cell, so its low energy may be only the dense sheet's.", "Inside NiSi, the lowest site is a distorted one only at the higher density, and the lower density's values take an undistorted one.", "Inside NiSi, r²SCAN puts Zr 0.78 eV lower in place of Si, so the main value from there isn't counted from its lowest site.", "In r²SCAN the segregation energy from NiSi changes by −0.46 eV at the lower density, so the main value isn't a lone dopant's."]}, "run_times": ["r²SCAN relaxation in our DFT code, 39 runs (152 to 304 atoms): 127 to 1,030 s each on 16 vCPUs (AMD EPYC, Intel Xeon).", "search of the dopant's sites with the learned potential PET-MAD (152 atoms): 1,002 s on 16 vCPUs (AMD EPYC).", "r²SCAN single point in our DFT code, 27 runs (2 to 304 atoms): 3 to 727 s each on 16 vCPUs (AMD EPYC, Intel Xeon).", "run in our DFT code that needed a larger machine (153 atoms): 592 s on 32 vCPUs (AMD EPYC).", "r²SCAN single point in our DFT code (153 atoms): 907 s on 60 vCPUs (Intel Xeon).", "HSE06 single point in our DFT code, 8 runs (152 atoms): 264 to 506 s each on 32 vCPUs (AMD EPYC).", "r²SCAN band edges of a bulk crystal in our DFT code, 2 runs (2 atoms): 5 s each on 16 vCPUs (AMD EPYC).", "HSE06 band edges of a bulk crystal in our DFT code (2 atoms): 7 s on 16 vCPUs (AMD EPYC)."]}